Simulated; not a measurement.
{"formula": "Sc2Ti2O5S2", "space_group": "I4/mmm", "property": "lattice thermal conductivity", "of": {"temperature_K": 300}, "method": {"name": "harmonic phonons by finite displacements in r²SCAN", "program": "Our DFT code for the forces and phonopy 4.13 for the interpolation, with our own scripts for the force constants and sums", "known_error": "In our tests of r²SCAN, 11 of 136 crystals with a measured structure had an imaginary mode, and in 7 crystals whose lowest mode was at 20i to 73i cm⁻¹, VASP's lay within 9 cm⁻¹ of it."}, "notes": ["Wavevectors q are in the reciprocal axes of the conventional cell."], "structure": {"cell": {"a": 3.661, "c": 22.464}, "sites": [["Sc", "4e", 0, 0, 0.3312], ["Ti", "4e", 0, 0, 0.0803], ["O", "2a", 0, 0, 0], ["O", "8g", 0, 0.5, 0.1046], ["S", "4e", 0, 0, 0.2088]], "relaxed_in": "r²SCAN", "starting_structure": "a calculated one from the Alexandria database"}, "values": {"conductivity_W_per_m_K": null}, "ground_state": {"method": "r²SCAN", "program": "our DFT code", "energy_above_hull_meV_per_atom": 64, "magnetic_order": "none"}, "notes_on_the_results": {"notes": ["No conductivity was calculated, since the Boltzmann equation needs every phonon to be real.", "There are imaginary modes at 1 of the 4 wavevectors that were calculated. The lowest calculated mode is 128i cm⁻¹ at q = (1/2, 1/2, 0). It has 100% of its kinetic energy on O, and moves the atoms mostly perpendicular to c. O moves furthest. So the crystal would distort at 0 K, unless zero-point motion prevents it. Heat can make such a structure stable, which harmonic phonons can't show.", "The remaining notes are on the crystal's structure and ground state.", "At its size, the gap in r²SCAN is typically 20 to 40% too narrow, by our tests, and can be under half the real one."]}, "run_times": {"this_property": ["Our DFT code, r²SCAN single point (11 atoms, 392 k-points): 14 s on 4 vCPUs (Intel Xeon).", "Our DFT code, r²SCAN single point, 33 runs: from 8 s (11 atoms, 392 k-points) to 1.7 min (22 atoms, 196 k-points) on 16 vCPUs, summing to 18 min.", "Our DFT code, r²SCAN DFPT permittivity and Born charges with their ground state (11 atoms, 144 k-points, further k-points of its own for the field's response): 22 s on 16 vCPUs (Intel Xeon).", "phonopy, phonon spectrum and thermal properties from given force constants (11 atoms): 3 s on 4 vCPUs (AMD EPYC).", "phonopy, phonon density of states from given force constants (11 atoms): 2 s on 4 vCPUs (AMD EPYC).", "Together these used 5.1 vCPU-hours."]}}